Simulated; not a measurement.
{"material": "amorphous Ga₈₉Sn₁₁ oxide", "family": "amorphous oxide semiconductors", "design": {"base": "Ga", "second": "Sn", "second_percent": 11, "third": null, "third_percent": 0, "fourth": null, "fourth_percent": 0}, "nominal_atomic_percent": {"Ga": 34.83, "O": 60.86, "Sn": 4.31}, "method": "One cell of this glass, which learned potentials quenched from the melt and DFT then relaxed. One cell's values scatter about the glass's. Springs kept the hot anions from pairing. So fast a quench leaves more disorder than a real glass has, and the composition may really crystallise or unmix. VASP then calculated the cells in r²SCAN+rVV10 at one k-point, without spin. A learned potential proposes how the ions follow a strain or a field, and directions in which it slides are pinned. That can leave one cell's modulus a fifth too high. The moduli are Voigt's averages, an upper bound. Neighbours are counted within 1.32 times the cation's usual distance to its three nearest anions, and their means are over the cations. The mean bond length averages each kind of bond's median. The formation energy is from the elements' crystals and molecules, with no correction. The electrons' responses are plain r²SCAN's. The spectrum is of independent electrons on a finer mesh, with the empty bands raised by HSE06's shift. Tauc's line is fitted where α is 30,000 to 200,000 per cm, and no gap is given where it ends well below the cells' lowest transitions. The index is at 633 nm, from ε∞ in a finite field, with that spectrum's dispersion.", "check_against_measurements": {"summary": "Against measurements on dense films and bulk glasses of oxides and oxynitrides, this method's mean error, and its root-mean-square error in a change, were: density 1% low and 5% (45 cases); Young's modulus 18% low and 21% (29 cases); index 1% high and 3% (34 cases); dielectric constant κ 3% low and 37% (76 cases); Tauc gap 13% low and 23% (31 cases, and 1 with no value). Over amorphous materials of all sorts, they were 1% high and 2% for 50 bond lengths, and 1% high and 13% for 53 coordination numbers. No formation energy or thermal conductivity was compared.", "properties": {"density": {"bar": "met", "least_change_taken_as_resolved": "12%"}, "Young's modulus": {"bar": "missed, with an error in a change of 21% (23% among films), against a bar of 11% and 64% for predicting no change", "least_change_taken_as_resolved": "26%"}, "refractive index": {"bar": "missed, with an error in a change of 4.1% among films, against a bar of 3.5% and 19% for predicting no change", "least_change_taken_as_resolved": "7%"}, "dielectric constant κ": {"bar": "missed, with an error in a change of 37% (45% among films), against a bar of 15% and 90% for predicting no change", "least_change_taken_as_resolved": "57%"}, "mean bond length": {"bar": "missed, with an error in a change of 2.7% among films, against a bar of 2% and 22% for predicting no change", "least_change_taken_as_resolved": "4%"}, "mean coordination number": {"bar": "missed, with an error in a change of 13% (15% among films), against a bar of 10% and 69% for predicting no change", "least_change_taken_as_resolved": "17%"}}}, "atoms_in_the_cell": {"Ga": 34, "O": 59, "Sn": 4}, "density_g_per_cm3": 5.511, "youngs_modulus_gpa": 127.275, "mean_coordination": 4.868, "mean_bond_length_angstrom": 1.929, "formation_energy_ev_per_atom": -1.969, "bulk_modulus_gpa": 115.245, "shear_modulus_gpa": 48.359, "failures": [], "structure_from_the_learned_potential": {"cubic_cell_side_angstrom": 10.481, "positions_angstrom": {"Ga": [[5.265, 9.83, 7.433], [2.449, 5.62, 3.701], [7.209, 7.622, 8.385], [3.052, 7.055, 9.083], [4.213, 3.087, 6.263], [8.08, 0.292, 7.319], [9.368, 2.584, 9.19], [3.55, 3.089, 1.858], [5.946, 1.048, 4.889], [4.504, 2.7, 9.116], [7.62, 0.501, 2.559], [1.004, 3.062, 3.942], [9.715, 8.122, 6.376], [5.373, 4.839, 3.925], [1.847, 6.212, 6.454], [10.102, 6.069, 8.896], [1.192, 7.086, 0.834], [10.216, 0.473, 4.859], [4.515, 7.314, 6.064], [10.149, 7.797, 3.154], [9.839, 4.282, 1.196], [6.709, 0.727, 9.965], [3.732, 10.294, 10.078], [4.639, 6.423, 1.284], [6.497, 3.45, 1.301], [10.413, 3.927, 6.47], [7.677, 6.505, 4.292], [9.685, 10.21, 0.294], [1.789, 1.721, 7.84], [1.597, 1.961, 0.388], [2.992, 10.46, 5.266], [7.241, 5.372, 9.97], [7.353, 8.047, 1.333], [4.653, 9.636, 2.226]], "O": [[1.263, 4.544, 5.202], [0.204, 3.109, 0.026], [5.666, 8.013, 7.555], [2.766, 1.416, 1.77], [0.231, 8.63, 1.353], [2.192, 3.937, 2.789], [6.71, 5.668, 8.208], [5.164, 3.343, 2.6], [2.079, 0.773, 9.462], [5.354, 10.455, 0.601], [4.064, 9.191, 6.123], [3.271, 9.705, 3.581], [2.876, 6.828, 5.059], [10.359, 5.831, 0.285], [9.452, 9.984, 6.342], [6.085, 2.528, 10.18], [1.154, 7.412, 9.305], [1.781, 0.209, 6.769], [5.976, 0.044, 3.315], [7.589, 2.302, 2.294], [8.583, 0.846, 4.061], [8.658, 4.485, 5.885], [10.132, 9.922, 9.014], [5.643, 5.143, 0.458], [3.036, 9.362, 1.101], [9.959, 3.736, 2.953], [6.569, 0.024, 6.263], [7.541, 7.233, 10.193], [9.321, 7.16, 4.894], [3.255, 3.151, 10.472], [0.209, 2.58, 7.812], [3.048, 6.576, 0.353], [5.495, 3.31, 7.597], [8.543, 1.244, 10.238], [1.442, 1.162, 4.165], [8.984, 7.341, 7.893], [8.337, 7.337, 2.688], [4.768, 0.71, 8.677], [0.346, 0.761, 1.327], [4.191, 1.424, 5.404], [3.093, 2.935, 7.725], [1.117, 6.623, 2.721], [10.068, 2.465, 5.208], [7.191, 9.831, 8.695], [0.598, 5.35, 7.52], [5.556, 7.985, 1.772], [4.076, 4.392, 5.096], [8.072, 9.752, 1.273], [6.701, 2.716, 5.205], [4.142, 5.839, 2.897], [7.234, 4.841, 3.571], [3.442, 6.328, 7.492], [8.102, 2.08, 7.767], [3.266, 8.912, 8.832], [1.034, 8.003, 6.7], [8.809, 4.409, 8.815], [0.327, 9.391, 3.879], [8.043, 4.429, 0.849], [5.957, 6.573, 5.022]], "Sn": [[7.337, 3.936, 7.272], [1.326, 9.27, 8.26], [1.653, 10.195, 2.448], [8.344, 3.097, 4.085]]}}, "structure_relaxed_by_dft": {"cubic_cell_side_angstrom": 10.452, "positions_angstrom": {"Ga": [[5.198, 9.803, 7.416], [2.448, 5.601, 3.684], [7.184, 7.629, 8.363], [3.061, 7.045, 9.028], [4.173, 3.095, 6.246], [8.065, 0.278, 7.341], [9.318, 2.592, 9.182], [3.555, 3.062, 1.859], [5.937, 1.044, 4.897], [4.488, 2.709, 9.096], [7.603, 0.482, 2.57], [1.014, 3.051, 3.936], [9.707, 8.096, 6.357], [5.365, 4.831, 3.921], [1.852, 6.191, 6.413], [10.068, 6.068, 8.877], [1.216, 7.092, 0.816], [10.206, 0.47, 4.875], [4.503, 7.298, 6.032], [10.127, 7.764, 3.143], [9.828, 4.297, 1.206], [6.676, 0.719, 9.954], [3.707, 10.272, 10.071], [4.629, 6.39, 1.256], [6.489, 3.443, 1.308], [10.382, 3.931, 6.461], [7.682, 6.462, 4.286], [9.655, 10.189, 0.303], [1.761, 1.724, 7.826], [1.59, 1.969, 0.398], [2.961, 0.001, 5.227], [7.227, 5.331, 9.905], [7.342, 8.003, 1.322], [4.636, 9.584, 2.234]], "O": [[1.274, 4.553, 5.186], [0.204, 3.119, 0.026], [5.623, 7.988, 7.54], [2.794, 1.368, 1.746], [0.224, 8.629, 1.343], [2.178, 3.912, 2.757], [6.675, 5.657, 8.14], [5.161, 3.315, 2.621], [2.055, 0.758, 9.44], [5.326, 10.423, 0.625], [4.028, 9.177, 6.084], [3.258, 9.656, 3.559], [2.871, 6.846, 5.015], [10.333, 5.845, 0.286], [9.425, 9.949, 6.335], [6.066, 2.522, 10.161], [1.16, 7.424, 9.275], [1.742, 0.223, 6.736], [5.961, 0.019, 3.333], [7.573, 2.284, 2.301], [8.561, 0.841, 4.079], [8.639, 4.487, 5.85], [10.087, 9.92, 8.981], [5.627, 5.102, 0.434], [3.0, 9.282, 1.083], [9.942, 3.738, 2.958], [6.547, 0.016, 6.278], [7.529, 7.189, 10.157], [9.327, 7.122, 4.881], [3.233, 3.143, 10.446], [0.18, 2.579, 7.798], [3.042, 6.536, 0.327], [5.464, 3.299, 7.572], [8.508, 1.249, 10.227], [1.471, 1.154, 4.162], [8.962, 7.326, 7.87], [8.327, 7.287, 2.674], [4.756, 0.723, 8.672], [0.335, 0.786, 1.351], [4.175, 1.432, 5.388], [3.058, 2.944, 7.709], [1.119, 6.599, 2.696], [10.06, 2.458, 5.205], [7.179, 9.769, 8.71], [0.604, 5.344, 7.51], [5.545, 7.947, 1.762], [4.035, 4.402, 5.074], [8.049, 9.713, 1.273], [6.691, 2.728, 5.213], [4.134, 5.808, 2.87], [7.227, 4.812, 3.541], [3.448, 6.289, 7.447], [8.055, 2.081, 7.756], [3.281, 8.906, 8.783], [1.057, 7.992, 6.677], [8.775, 4.416, 8.78], [0.332, 9.362, 3.876], [8.035, 4.411, 0.842], [5.953, 6.543, 5.003]], "Sn": [[7.298, 3.924, 7.216], [1.321, 9.265, 8.236], [1.643, 10.144, 2.426], [8.333, 3.079, 4.072]]}}, "run_times": ["melt and quench on the learned potential PET-MAD-S 1.6, 6 runs (97 to 102 atoms): 1,777 to 3,747 s each on 16 vCPUs (AMD EPYC, Intel Xeon).", "r²SCAN+rVV10 relaxation in VASP, 6 runs (97 to 102 atoms): 686 to 1,814 s each on 16 vCPUs (AMD EPYC, Intel Xeon).", "r²SCAN response to a field in VASP, 4 runs (97 to 102 atoms): 1,271 to 2,973 s each on 16 vCPUs (AMD EPYC, Intel Xeon).", "r²SCAN+rVV10 force constants in VASP, 4 runs (97 to 102 atoms): 1,027 to 1,930 s each on 16 vCPUs (AMD EPYC, Intel Xeon).", "r²SCAN+rVV10 elastic constants in VASP, 5 runs (97 to 100 atoms): 1,556 to 2,933 s each on 16 vCPUs (AMD EPYC, Intel Xeon).", "HSE06 levels in VASP, 4 runs (97 to 102 atoms): 233 to 294 s each on 16 vCPUs (AMD EPYC, Intel Xeon).", "r²SCAN optical spectrum in VASP, 4 runs (97 to 102 atoms): 1,084 to 2,565 s each on 16 vCPUs (AMD EPYC, Intel Xeon).", "r²SCAN+rVV10 elastic constants in VASP, with no result: 3,335 s on 16 vCPUs (AMD EPYC)."]}